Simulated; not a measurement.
{"formula": "MgTi2O5", "space_group": "C2/c", "property": "refractive index and optical absorption", "method": {"name": "r²SCAN by independent particles, moved to HSE06's gap, without excitons, local fields, phonons or spin–orbit coupling", "program": "dft", "known_error": "In our tests on 54 crystals with direct gaps over 1.2 eV, it missed the refractive index measured below the gap by 3% on average, while Abbe numbers were about a quarter too high, and absorption near the edge was often only half the measured."}, "notes": ["The onsets share the error of HSE06's gap. In our tests on 35 oxides of early transition metals to which it gave over 4 eV, HSE06's gap was always wider than the measured one, mostly an edge of absorption, by 1.0 eV on average.", "Coordinates of k are in the reciprocal axes of the conventional cell.", "The remaining notes are on the crystal's structure and ground state.", "In a wide-gap oxide of Ti, V, Nb, Ta, Mo or W, the gap in r²SCAN is typically 0 to 15% below the measured edge of absorption, by our tests."], "values": {"refractive_index_at_long_wavelengths": 2.17, "electronic_permittivity": 4.72, "refractive_index_at_589_nm": 2.24, "refractive_index_at_589_nm_by_polarisation": {"along b": 2.2, "nearly perpendicular to the ab plane": 2.22, "at 10° from a": 2.31}, "birefringence_at_long_wavelengths": 0.093, "birefringence_at_589_nm": 0.108, "abbe_number": 23, "onset_of_direct_absorption_at_1_per_μm_eV": 4.55, "onset_above_band_gap_eV": 0.21, "onset_of_direct_absorption_at_10_per_μm_eV": 4.64, "direct_absorption_at_589_nm_per_μm": 0, "efficiency_of_an_ideal_solar_cell_0.5_μm_thick_by_direct_absorption_percent": 0.0}, "measured": ["Measured on MgTi2O5 (Cmcm): refractive index 2.19 (at 589 nm, middle principal value).", "Measured on MgTi2O5 (Cmcm): refractive index 2.11 (at 589 nm, least principal value)."], "structure": {"cell": {"a": 10.004, "b": 5.124, "c": 7, "beta": 110.33}, "sites": [["Mg", "4a", 0, 0, 0], ["Ti", "8f", 0.1343, 0.4843, 0.2216], ["O", "4e", 0, 0.2171, 0.25], ["O", "8f", 0.0864, 0.3518, 0.9458], ["O", "8f", 0.1942, 0.173, 0.6638]], "relaxed_in": "r²SCAN", "starting_structure": "a calculated one from the Open Quantum Materials Database"}, "ground_state": {"method": "r²SCAN", "program": "dft", "energy_above_hull_meV_per_atom": 23, "magnetic_order": "none"}, "notes_on_the_results": {"notes": ["Every transition is moved up by 1.20 eV, which makes the least direct gap 4.49 eV, as in HSE06. The band gap in HSE06 is 4.35 eV, and without phonons nothing is absorbed between the two.", "The transition across r²SCAN's least direct gap, at the zone-boundary point k = (0.5, 0.5, −0.5), is forbidden or nearly so: its Kane energy 2|p|²/m is under 0.01 eV. No transition at that point up to 3.0 eV higher has a mean Kane energy of 1 eV.", "The polarisations' onsets lie close together: their spread, from where one reaches 1 per μm to where all do, is 0.06 eV.", "Up to 11 eV, the mean ε₂, smoothed, has peaks of 7.3 at 6.1 eV and 6.7 at 8.5 eV.", "The remaining notes are on the crystal's structure and ground state.", "The crystal lies 23 meV per atom above another structure of this formula, one from the Materials Project in space group Cmcm."]}, "run_times": {"this_property": ["HSE06 single point with band energies (16 atoms, 30 k-points, bands at 6 k-points): 14 s on 16 vCPUs (AMD EPYC).", "r²SCAN single point with independent-particle optics, 2 runs (16 atoms, 108 k-points): 18 s (1 k-point for the optics, 44 empty bands) and 5.4 min (61 empty bands) on 4 vCPUs (AMD EPYC).", "Together these used 26 vCPU-minutes."]}}